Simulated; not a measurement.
{"formula": "Y3ZnGa3Sn2", "space_group": "P-62m", "property": "electric field gradients and quadrupole couplings", "method": {"name": "r²SCAN", "program": "dft", "known_error": "In our tests on 74 crystals, 83 quadrupole couplings of various elements lay typically 10% from the measured ones, and within 25% four times in five, though small ones can be far off."}, "notes": ["The gradients are for atoms at rest. Vzz is the tensor's principal value of largest size. A coupling is the size of eQVzz/h, for the isotope's tabulated quadrupole moment Q (Stone, IAEA, INDC(NDS)-0833, 2021).", "Spin–orbit coupling is left out, which can move the gradients at and beside Sn. In our tests it moved some heavy elements' by next to nothing, and Bi's in Bi₂Se₃ by over half."], "caution": "Some of these results are doubtful; see the notes after them.", "values": {"sites": {"Y": {"Vzz_1e21_V_per_m2": 2.47, "asymmetry": 0.44}, "Zn": {"Vzz_1e21_V_per_m2": -1.75, "asymmetry": 0.0, "isotope": "67Zn", "quadrupole_coupling_size_MHz": 5.16, "highest_NQR_line_MHz": 1.55}, "Ga": {"Vzz_1e21_V_per_m2": -3.96, "asymmetry": 0.93, "Vzz_axis": "along c", "isotope": "69Ga", "quadrupole_coupling_size_MHz": 16.4, "highest_NQR_line_MHz": 9.28}, "Sn": {"Vzz_1e21_V_per_m2": -15.8, "asymmetry": 0.0}}}, "structure": {"cell": {"a": 7.386, "c": 4.232}, "sites": [["Y", "3f", 0.3803, 0, 0], ["Zn", "1a", 0, 0, 0], ["Ga", "3g", 0.7643, 0, 0.5], ["Sn", "2d", "1/3", "2/3", 0.5]], "relaxed_in": "r²SCAN", "starting_structure": "a calculated one from the Alexandria database"}, "ground_state": {"method": "r²SCAN", "program": "dft", "energy_above_hull_meV_per_atom": 139, "magnetic_order": "none"}, "notes_on_the_results": {"notes": ["By Löwdin's projections, Ga's p orbital along the axis of Vzz holds 0.93 electrons, and the two across it 0.71 each on average. These counts move charge from anions to cations, so they compare only between sites with like neighbours, and to about 0.03 electron. In our tests such counts followed large changes of a gradient, but not always those of about 10%.", "At Y, Zn and Sn, a coarser mesh of k-points may change the gradient by up to a quarter, or by 0.04 × 10²¹ V/m² where it is small.", "Where the asymmetry is near 1, Vzz's sign and axis say little."]}, "run_times": {"this_property": ["r²SCAN single point with electric field gradients (9 atoms, 2,299 k-points): 20 s on 16 vCPUs (Intel Xeon).", "r²SCAN single point with electric field gradients (9 atoms, 1,215 k-points): 57 s on 4 vCPUs (Intel Xeon).", "r²SCAN single point (9 atoms, 588 k-points): 56 s on 4 vCPUs (Intel Xeon).", "Together these used 13 vCPU-minutes."]}}